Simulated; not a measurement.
{"formula": "Cs2MnPu2Se6", "space_group": "C2/m", "property": "Bader charges", "method": {"name": "r²SCAN+rVV10, with Bader's analysis of the density", "program": "our DFT code", "known_error": "In our tests on over 100 crystals, our DFT code's and VASP's mean charges of an element differed by 0.01 e in the median, and by about 0.3 e at most, in perchlorates, where our DFT code's match a calculation with all the electrons."}, "notes": ["A Bader charge is not an oxidation state: in a salt it's usually smaller, and in an alloy it also counts how the atoms share the space.", "Our own script averages the atoms' charges, and gives any maximum of the density on a bond between two like atoms of a non-metal or metalloid to those atoms.", "The values leave out spin–orbit coupling.", "The remaining notes are on the crystal's structure and ground state.", "A partly filled 5f shell has several states in r²SCAN, and a calculation can end in one that is up to 0.1 eV per atom above the lowest, with another gap and another ranking of the magnetic orders.", "r²SCAN puts the filled 5f levels of plutonium too high and the empty ones too low, so the real gap may be much wider than r²SCAN's.", "r²SCAN+rVV10 can choose the wrong magnetic order, or give one to a crystal that really has none."], "caution": "The crystal's structure or ground state is in some doubt; see the notes after the results.", "values": {"mean_charges_e": {"Cs": 0.8, "Mn": 1.21, "Pu": 1.81, "Se": -1.07}, "mean_basin_volumes_Å3": {"Cs": 38.2, "Mn": 12.7, "Pu": 20.1, "Se": 36.1}}, "structure": {"cell": {"a": 7.076, "b": 12.171, "c": 8.784, "beta": 105.65}, "sites": [["Cs", "4g", 0, 0.1674, 0], ["Mn", "2c", 0, 0, 0.5], ["Pu", "4h", 0, 0.3328, 0.5], ["Se", "4i", 0.2609, 0, 0.3224], ["Se", "8j", 0.2229, 0.1607, 0.6801]], "relaxed_in": "r²SCAN+rVV10", "starting_structure": "a calculated one from the Alexandria database"}, "ground_state": {"method": "r²SCAN+rVV10", "program": "our DFT code", "energy_above_hull_meV_per_atom": 69, "magnetic_order": "ferromagnetic", "kind_of_order_is_decided_in_this_method": false}, "notes_on_the_results": {"notes": ["The basins leave out 5% of the cell, where the density is under 0.001 electrons per bohr³.", "The remaining notes are on the crystal's structure and ground state.", "The ground state's moments on plutonium are the spins alone, without the orbital moments that spin–orbit coupling brings. The real moments on plutonium, and their order, may be quite different, or they may vanish.", "The magnetic order is undecided, since the lowest states are too close to rank with confidence.", "A distortion to a lower symmetry shifts atoms by up to 0.02 Å, which is averaged out in the structure that is given."]}, "run_times": {"this_property": ["Our DFT code, r²SCAN+rVV10 single point with Bader charges (44 atoms, 32 k-points, spin-polarised): 14 min on 16 vCPUs (Intel Xeon)."]}}